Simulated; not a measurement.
{"formula": "Bi3In4S10", "space_group": "P-1", "property": "point defect", "of": {"defect": "interstitial H"}, "method": {"name": "DD-RSH-CAM supercell at one k-point, with the atoms held where r²SCAN left them after a search in PBEsol, and corrected for its size", "program": "VASP 6.6.1, with our DFT code for the band gap and the permittivities, and pydefect 0.10.1 for the correction", "known_error": "Hydrogen's levels were 0.13 eV from measured ones on average in eight semiconductors."}, "notes": ["Charges from +1 to −1 were calculated, in a supercell of 136 atoms whose images lie 14.0 Å apart. There, at one mean-value k-point, away from Γ, VASP relaxed 13 defect structures with PBEsol, and then, with r²SCAN, the best at each charge that the defect held. A relaxation stops, often at its first step in the second functional, once it is predicted to gain under 4 meV more in the first or 8 meV in the second, and that gain is counted. One that runs out of steps may have up to 50 meV left. The size correction (after Kumagai and Oba) uses a static permittivity of 32 to 62 by axis.", "Only its likeliest places were calculated, so a lower one may have been missed. Only the nearest neighbours are listed, so longer bonds may be left out.", "The remaining notes are on the crystal's structure and ground state.", "Without spin–orbit coupling, the gap in r²SCAN of a compound of Pb, Bi or Po can be far wider than the real one, as it is in PbTe and Bi₂Te₃.", "With spin–orbit coupling a gap in r²SCAN is usually too narrow, so it needn't be nearer the real one than the gap without."], "caution": "The crystal's structure or ground state is in some doubt; see the notes after the results.", "structure": {"cell": {"a": 7.705, "b": 11.677, "c": 17.923, "alpha": 82.18, "beta": 89.96, "gamma": 89.96}, "sites": [["Bi", "2i", 0.0764, 0.247, 0.1163], ["Bi", "2i", 0.1242, 0.4443, 0.8117], ["Bi", "2i", 0.1271, 0.3099, 0.3659], ["Bi", "2i", 0.3276, 0.751, 0.8837], ["Bi", "2i", 0.3748, 0.5397, 0.1894], ["Bi", "2i", 0.3763, 0.6893, 0.6342], ["In", "2i", 0.1254, 0.0892, 0.7618], ["In", "2i", 0.125, 0.4026, 0.5798], ["In", "2i", 0.1248, 0.957, 0.4153], ["In", "2i", 0.1286, 0.8754, 0.0598], ["In", "2i", 0.3745, 0.0435, 0.5842], ["In", "2i", 0.375, 0.5993, 0.4199], ["In", "2i", 0.3759, 0.9161, 0.2372], ["In", "2i", 0.3786, 0.1277, 0.9457], ["S", "2i", 0.1198, 0.2622, 0.9715], ["S", "2i", 0.1198, 0.4789, 0.1022], ["S", "2i", 0.1225, 0.0453, 0.2725], ["S", "2i", 0.1244, 0.6678, 0.7405], ["S", "2i", 0.1252, 0.1859, 0.6188], ["S", "2i", 0.125, 0.6173, 0.5235], ["S", "2i", 0.1253, 0.8974, 0.5603], ["S", "2i", 0.1249, 0.9797, 0.9133], ["S", "2i", 0.1261, 0.7807, 0.1971], ["S", "2i", 0.1268, 0.543, 0.3305], ["S", "2i", 0.3686, 0.5193, 0.8976], ["S", "2i", 0.3702, 0.7327, 0.0278], ["S", "2i", 0.3723, 0.9556, 0.7275], ["S", "2i", 0.3753, 0.1028, 0.4391], ["S", "2i", 0.3747, 0.2196, 0.8069], ["S", "2i", 0.3753, 0.3836, 0.4767], ["S", "2i", 0.3765, 0.0178, 0.0863], ["S", "2i", 0.3756, 0.3215, 0.257], ["S", "2i", 0.3763, 0.4563, 0.67], ["S", "2i", 0.3756, 0.8163, 0.3804]], "relaxed_in": "r²SCAN", "starting_structure": "a calculated one from the Materials Project"}, "values": {"host_band_gap_eV": 1.63, "stable_charges": [1, -1], "transition_levels": [{"charges": "+1/-1", "above_valence_band_eV": 1.44, "below_conduction_band_eV": 0.19}]}, "ground_state": {"method": "r²SCAN", "program": "our DFT code", "energy_above_hull_meV_per_atom": 9, "magnetic_order": "none"}, "notes_on_the_results": {"notes": ["VASP then ran DD-RSH-CAM on three of the defect's structures and on the perfect cell, with the atoms held. Those are the states that were stable in r²SCAN or might become so, and the hybrid hasn't tested any other charge. The valence-band top is the perfect cell's highest level, moved by r²SCAN's step from its k-point to the true top, and the gap of 1.6 eV is DD-RSH-CAM's by our DFT code. These values leave out spin–orbit coupling, which narrows the ground state's gap by 0.28 eV. DD-RSH-CAM's share of exact exchange falls from 100% at short range to 10% at long range, which is the inverse of the crystal's electronic permittivity, and is half way between at 0.4 Å.", "As the Fermi level rises through the gap, the defect's charge goes from +1 to −1. (+1/−1) lies 1.44 eV above the valence-band top and 0.19 eV below the conduction-band bottom. It takes more than one electron at once (negative U), and there the charge 0 lies 0.19 eV higher by a hydrogen-like estimate.", "Counting from the valence-band top, the study from r²SCAN's energies, in HSE06's gap of 1.6 eV, has (+1/−1) at 1.31 eV. That puts (+1/−1) 0.27 eV below HSE06's conduction-band bottom.", "At a charge of +1, it has 1 S at 1.35 Å. At a charge of −1, it has 2 Bi at 2.11 Å.", "The remaining notes are on the crystal's structure and ground state.", "The crystal's relaxation began in space group P1 with 68 atoms in the primitive cell, and ended within 0.03 Å of the higher symmetry of space group P-1.", "The ground state's band edges weren't searched for again with spin–orbit coupling, so its gap with that may be too wide."]}, "run_times": {"this_property": ["Our DFT code, r²SCAN DFPT permittivity and Born charges with their ground state (68 atoms, 12 k-points, further k-points of its own for the field's response): 9.2 min on 16 vCPUs (Intel Xeon).", "Our DFT code, RPA@r²SCAN dielectric matrix at one q-point with its ground state (68 atoms, 1 k-point, 6,665 empty bands, 100 eV screening cutoff): 31 min on 16 vCPUs (Intel Xeon).", "Our DFT code, DD-RSH-CAM single point (68 atoms, 4 k-points): 18 min on 32 vCPUs (Intel Xeon).", "Our DFT code, DD-RSH-CAM's screened stand-in single point with band energies (68 atoms, 4 k-points, bands at 3 k-points): 3.4 h on 32 vCPUs (Intel Xeon).", "Our DFT code, r²SCAN single point, 2 runs (68 atoms): 26 s (8 k-points) and 80 s (30 k-points) on 16 vCPUs (Intel Xeon).", "Our DFT code, HSE06 single point with band energies (68 atoms, 4 k-points, bands at 3 k-points): 3.8 h on 32 vCPUs (Intel Xeon).", "Our DFT code, r²SCAN single point with band energies (68 atoms, 18 k-points, bands at 4 k-points): 94 s on 16 vCPUs (Intel Xeon).", "Our DFT code, r²SCAN DFPT Γ-point phonons, permittivity and Born charges with their ground state (68 atoms, 12 k-points, further k-points of its own for the field's response): 79 min on 16 vCPUs (Intel Xeon).", "pydefect, finite-size charge corrections, 18 runs: 2 to 3 s each on 4 vCPUs, summing to 40 s.", "Its runs, timed or not, include those on the perfect crystal, and the semilocal search for the defect's structures."]}}